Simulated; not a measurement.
{"formula": "RbEuP4O12", "space_group": "P2_1/c", "property": "electric field gradients and quadrupole couplings", "method": {"name": "r²SCAN", "program": "dft", "known_error": "In our tests on 74 crystals, none a known magnet or with a U, 83 quadrupole couplings lay typically 10% from the measured ones, but small ones can be far off, and in four salts with nearly degenerate d orbitals Fe's Mössbauer splittings were mostly 1.6 to 3 times too large."}, "notes": ["The gradients are for atoms at rest. Vzz is the tensor's principal value of largest size. A coupling is the size of eQVzz/h, for the isotope's tabulated quadrupole moment Q (Stone, IAEA, INDC(NDS)-0833, 2021). A site's number counts its element's sites in the structure's order.", "Spin–orbit coupling is left out, which can move the gradients at and beside Eu. In our tests it moved some heavy elements' by next to nothing, and Bi's in Bi₂Se₃ by over half.", "The gradients are those of the magnetic state, whose order, uneven filling of the orbitals or slight distortion can give a site a gradient or an asymmetry that the structure's symmetry forbids. Where it makes a site's atoms differ, the largest is given. An NQR line leaves out the hyperfine field of that order, which would split it.", "The remaining notes are on the crystal's structure and ground state.", "r²SCAN puts Eu's filled 4f levels too high, which narrows the gap of a compound of divalent Eu or closes it, and its volume can be 5% too small. It also binds trivalent Eu too weakly, by about 0.6 eV for each Eu atom beyond its usual error, in our test against measurement.", "Beside the open 4f shell of trivalent Ce, Eu or Yb, the gap in r²SCAN usually opens at the 4f levels, and was 4 to 8 times too narrow in our tests on five oxides.", "r²SCAN can choose the wrong magnetic order, or give one to a crystal that really has none."], "caution": "The crystal's structure or ground state is in some doubt; see the notes after the results.", "values": {"sites": {"Rb": {"Vzz_1e21_V_per_m2": -3.44, "asymmetry": 0.54, "Vzz_axis": "towards a neighbouring O", "isotope": "87Rb", "quadrupole_coupling_size_MHz": 11.1, "highest_NQR_line_MHz": 5.81}, "Eu": {"Vzz_1e21_V_per_m2": null}, "P1": {"Vzz_1e21_V_per_m2": -7.43, "asymmetry": 0.55}, "P2": {"Vzz_1e21_V_per_m2": -7.45, "asymmetry": 0.57}, "P3": {"Vzz_1e21_V_per_m2": -7.88, "asymmetry": 0.39}, "P4": {"Vzz_1e21_V_per_m2": -7.35, "asymmetry": 0.39}, "O1": {"Vzz_1e21_V_per_m2": 13.1, "asymmetry": 0.5, "isotope": "17O", "quadrupole_coupling_size_MHz": 8.12, "highest_NQR_line_MHz": 2.33}, "O2": {"Vzz_1e21_V_per_m2": 8.18, "asymmetry": 0.2, "isotope": "17O", "quadrupole_coupling_size_MHz": 5.07, "highest_NQR_line_MHz": 1.51}, "O3": {"Vzz_1e21_V_per_m2": 8.63, "asymmetry": 0.06, "isotope": "17O", "quadrupole_coupling_size_MHz": 5.34, "highest_NQR_line_MHz": 1.6}, "O4": {"Vzz_1e21_V_per_m2": 13.4, "asymmetry": 0.33, "isotope": "17O", "quadrupole_coupling_size_MHz": 8.3, "highest_NQR_line_MHz": 2.44}, "O5": {"Vzz_1e21_V_per_m2": 8.26, "asymmetry": 0.35, "isotope": "17O", "quadrupole_coupling_size_MHz": 5.11, "highest_NQR_line_MHz": 1.5}, "O6": {"Vzz_1e21_V_per_m2": 13.6, "asymmetry": 0.44, "isotope": "17O", "quadrupole_coupling_size_MHz": 8.44, "highest_NQR_line_MHz": 2.45}, "O7": {"Vzz_1e21_V_per_m2": 13.2, "asymmetry": 0.5, "isotope": "17O", "quadrupole_coupling_size_MHz": 8.15, "highest_NQR_line_MHz": 2.34}, "O8": {"Vzz_1e21_V_per_m2": 8.54, "asymmetry": 0.02, "isotope": "17O", "quadrupole_coupling_size_MHz": 5.29, "highest_NQR_line_MHz": 1.59}, "O9": {"Vzz_1e21_V_per_m2": 8.42, "asymmetry": 0.18, "isotope": "17O", "quadrupole_coupling_size_MHz": 5.21, "highest_NQR_line_MHz": 1.55}, "O10": {"Vzz_1e21_V_per_m2": 8.13, "asymmetry": 0.13, "isotope": "17O", "quadrupole_coupling_size_MHz": 5.03, "highest_NQR_line_MHz": 1.5}, "O11": {"Vzz_1e21_V_per_m2": 8.61, "asymmetry": 0.03, "isotope": "17O", "quadrupole_coupling_size_MHz": 5.33, "highest_NQR_line_MHz": 1.6}, "O12": {"Vzz_1e21_V_per_m2": 8.52, "asymmetry": 0.07, "isotope": "17O", "quadrupole_coupling_size_MHz": 5.27, "highest_NQR_line_MHz": 1.58}}}, "structure": {"cell": {"a": 10.435, "b": 8.991, "c": 12.853, "beta": 124.84}, "sites": [["Rb", "4e", 0.241, 0.0654, 0.044], ["Eu", "4e", 0.316, 0.7264, 0.8156], ["P", "4e", 0.0241, 0.0261, 0.275], ["P", "4e", 0.1983, 0.6054, 0.0212], ["P", "4e", 0.3212, 0.1726, 0.362], ["P", "4e", 0.3843, 0.0943, 0.7397], ["O", "4e", 0.0389, 0.546, 0.8963], ["O", "4e", 0.0676, 0.5838, 0.713], ["O", "4e", 0.1333, 0.5948, 0.3053], ["O", "4e", 0.1531, 0.1562, 0.3385], ["O", "4e", 0.1625, 0.7084, 0.0922], ["O", "4e", 0.2628, 0.0508, 0.5946], ["O", "4e", 0.2749, 0.2081, 0.7522], ["O", "4e", 0.3017, 0.6586, 0.9841], ["O", "4e", 0.3656, 0.0326, 0.3282], ["O", "4e", 0.422, 0.5373, 0.3229], ["O", "4e", 0.4248, 0.2427, 0.4886], ["O", "4e", 0.4837, 0.6788, 0.7455]], "relaxed_in": "r²SCAN", "starting_structure": "a calculated one from the Materials Project"}, "ground_state": {"method": "r²SCAN", "program": "dft", "energy_above_hull_meV_per_atom": 0, "magnetic_order": "ferromagnetic", "kind_of_order_is_decided_in_this_method": false}, "notes_on_the_results": {"notes": ["In 10²¹ V/m², Vzz comes out as +10.1 (asymmetry 0.79) at Eu. That isn't given as a value, since the f shell isn't half full, and this calculation can't be relied on for which of its orbitals are filled.", "The remaining notes are on the crystal's structure and ground state.", "Its Eu has a moment of about 6 μB, which marks it as trivalent, or nearly so. The real trivalent ion has no moment in its ground state, since its orbital moment, which is left out here, cancels its spin. r²SCAN also puts its one empty majority-spin 4f level at or just above the Fermi level, which closes any real gap or makes it far too narrow.", "The magnetic order is undecided, since the lowest states are too close to rank with confidence."]}, "run_times": {"this_property": ["r²SCAN single point with electric field gradients (72 atoms, 48 k-points, spin-polarised): 8.9 min on 16 vCPUs (AMD EPYC)."]}}